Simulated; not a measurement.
{"formula": "Sc6Ni16Al7", "space_group": "Fm-3m", "property": "optical response and colour of a metal", "method": {"name": "r²SCAN", "program": "dft", "known_error": "In our tests on 21 metals, its reflectance near 633 nm missed the measured one by 4 percentage points in the median, but by 19 to 28 in copper, TiN and AuAl₂, and in an earlier test by 38 in VN."}, "notes": ["The spectrum is that of independent particles, without local fields or spin–orbit coupling. The free electrons' damping isn't calculated, but taken as 0.1 eV. The transitions between bands are smeared by 0.1 eV, and their lifetimes, which would smooth peaks and dips, are left out.", "A reflectance is a flat surface's at normal incidence, and the colour is that of its mirror reflection in daylight. They and ε are means over polarisations. The film is free-standing and has that mean ε, and the sunlight is AM1.5G. The sphere is far smaller than the wavelength, and a value for a range is a mean over photon energy.", "The lowest plasmon is taken as the first energy at which ε₁ rises through zero with an ε₂ under 2, or under 5 if that zero is sharp. The strongest peak of energy loss can lie far higher. Over 8 eV ε₁ often grazes zero, so the plasmon can be many eV wide, and another zero could have counted. Its energy hasn't been tested against measurement."], "structure": {"cell": {"a": 11.626}, "sites": [["Sc", "24e", 0.2838, 0, 0], ["Ni", "32f", 0.1218, 0.1218, 0.1218], ["Ni", "32f", 0.3287, 0.3287, 0.3287], ["Al", "4a", 0, 0, 0], ["Al", "24d", 0, 0.25, 0.25]], "relaxed_in": "r²SCAN", "starting_structure": "a calculated one from the Alexandria database"}, "values": {"unscreened_plasma_energy_of_free_electrons_eV": 3.2, "lowest_plasmon_eV": 15.32, "interband_onset_eV": null, "reflectance_percent": {"450 nm": 50, "550 nm": 54, "633 nm": 60, "650 nm": 61}, "permittivity_at_633_nm": {"ε1": -6.7, "ε2": 17}, "interband_ε2": {"0.5 eV": 122, "0.75 eV": 47, "1 eV": 25, "1.25 eV": 23, "1.5 eV": 25, "2 eV": 16, "3 eV": 12, "5 eV": 6.6}, "plasmonic_quality_−ε1/ε2_at_633_nm": 0.4, "colour_CIELAB": {"L*": 79, "a*": 2, "b*": 4, "C*": 5}, "sunlight_absorbed_by_an_opaque_piece_percent": 37, "daylight_through_a_10_nm_film_percent": 29, "absorption_of_a_small_sphere_in_water_um2_per_um3": {"400 to 700 nm": 19, "700 to 1350 nm": 5.5}, "mean_interband_ε2_from_800_to_2500_nm": 39}, "ground_state": {"method": "r²SCAN", "program": "dft", "energy_above_hull_meV_per_atom": 0, "magnetic_order": "none"}, "notes_on_the_results": {"notes": ["The mean ε₁ first rises through zero at 6.90 eV, but with an ε₂ of 3.4 that is too damped to count as a plasmon. With such a loss a zero counts only if its width is under a fifth of its energy, and this one's width is 2.97 eV. The lowest zero that is sharp, or has little loss, is the plasmon at 15.32 eV.", "The mean ε₂ of the transitions between bands is already over 1 at 0.3 eV, the lowest energy that is looked at, so no onset is given. A clear window, in which it stays under 1 just above the plasmon, is looked for only where the plasmon lies under 5 eV.", "The absorption of a small sphere of it in water has no strong, clear peak between 0.5 and 5 eV, but rises to 79 μm² per μm³ by 5 eV. The sphere's plasmon needs ε₁ near −3.5 and a small ε₂."]}, "run_times": {"this_property": ["r²SCAN single point with independent-particle optics (29 atoms, 6×6×6 k-mesh, 421 bands, k·p interpolation between the k-points): 5.0 min on 4 vCPUs (Intel Xeon)."]}}